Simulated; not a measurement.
{"formula": "LuBiO3", "space_group": "Pnma", "property": "point defect", "of": {"defect": "Lu vacancy"}, "method": {"name": "HSE06 supercell at one k-point, with the atoms held where r²SCAN left them after a search in PBEsol, and corrected for its size", "program": "VASP 6.6.1, with our DFT code for the band gap and the permittivities, and pydefect 0.10.1 for the correction"}, "notes": ["Charges from +3 to −3 were calculated, in a supercell of 80 atoms whose images lie 11.4 Å apart. There, at one mean-value k-point, away from Γ, VASP relaxed 41 defect structures with PBEsol, and then, with r²SCAN, the best at each charge that the defect held. A relaxation stops, often at its first step in the second functional, once it is predicted to gain under 4 meV more in the first or 8 meV in the second, and that gain is counted. One that runs out of steps may have up to 50 meV left. The size correction (after Kumagai and Oba) uses a static permittivity of 25 to 45 by axis.", "At a charge of −1 or above, the vacancy's holes can bond the anions around it in many ways. So further starting structures brought those anions together, or moved one towards the empty site. The most promising new structures, if any, were also relaxed in r²SCAN, and count where it finds them clearly lower. A still lower one isn't ruled out.", "In such a compound of Bi, HSE06's gap may be too wide as well as too narrow, and the levels' depths err with it.", "The remaining notes are on the crystal's structure and ground state.", "With spin–orbit coupling a gap in r²SCAN is usually too narrow, so it needn't be nearer the real one than the gap without."], "caution": "Some of these results are doubtful; see the notes after them.", "values": {"host_band_gap_eV": 3.96, "stable_charges": null, "transition_levels": [{"charges": "+1/-1", "above_valence_band_eV": null, "below_conduction_band_eV": null}, {"charges": "-1/-3", "above_valence_band_eV": null, "below_conduction_band_eV": null}]}, "structure": {"cell": {"a": 6.122, "b": 8.282, "c": 5.683}, "sites": [["Lu", "4a", 0, 0, 0], ["Bi", "4c", 0.0333, 0.25, 0.4878], ["O", "4c", 0.4538, 0.25, 0.639], ["O", "8d", 0.1828, 0.5635, 0.669]], "relaxed_in": "r²SCAN", "starting_structure": "a calculated one from the Open Quantum Materials Database"}, "ground_state": {"method": "r²SCAN", "program": "our DFT code", "energy_above_hull_meV_per_atom": 36, "magnetic_order": "none"}, "notes_on_the_results": {"notes": ["VASP then ran HSE06 on five of the defect's structures and on the perfect cell, with the atoms held. Those are the states that were stable in r²SCAN or might become so, and the hybrid hasn't tested any other charge. The valence-band top is the perfect cell's highest level, moved by r²SCAN's step from its k-point to the true top, and the gap of 4.0 eV is HSE06's by our DFT code. These values leave out spin–orbit coupling, which narrows the ground state's gap by 0.46 eV.", "A charge of +2 isn't counted, since its last carriers may belong to the host, and stay near the defect only in so small a cell. But it may be a real state of the defect.", "As the Fermi level rises through the gap, the defect's charge seems to go from +2 to +1, then −1, then −3. (+2/+1) isn't settled, and came out 0.33 eV above the valence-band top and 3.63 eV below the conduction-band bottom. (+1/−1) isn't settled, and came out 0.68 eV above the valence-band top and 3.28 eV below the conduction-band bottom. It takes more than one electron at once (negative U), and there the charge 0 lies 0.38 eV higher. (−1/−3) isn't settled: at a charge of −2, the search for a trapped hole found only one that has at most a quarter of its orbital on any one atom, and whose depth this method can't give. Such a carrier can still be a small polaron that one atom shares with its neighbours. By r²SCAN or r²SCAN+rVV10, with the self-interaction taken out, most that we examined had over two thirds of their orbital on seven atoms. Whatever that state's energy, the charges −1 and −3 cross 0.83 eV above the valence-band top and 3.13 eV below the conduction-band bottom. The charge of −1 may not be stable at all, since the state at a charge of −2 may lie lower.", "Counting from the valence-band top, the study from r²SCAN's energies, in the same gap, has (+1/−1) at 0.70 eV; (−1/−3) unsettled at 0.87 eV. Not all of that study's levels are settled.", "At a charge of −3, its 6 nearest O (at first 2.24 Å away) move about 0.15 Å outwards. At a charge of −1, its 6 nearest O (at first 2.24 Å away) move by 0.1 to 0.4 Å outwards. At a charge of +1, its 6 nearest O (at first 2.24 Å away) move by 0.1 to 0.3 Å outwards. At a charge of +2, with one unpaired electron and 87% of the atoms' spin on five O and one Bi, its 6 nearest O (at first 2.24 Å away) move by 0.1 to 0.3 Å outwards.", "Another form of this crystal is 5 meV per atom lower, so this one may be unstable to a distortion that this supercell can't hold.", "The remaining notes are on the crystal's structure and ground state.", "Without spin–orbit coupling, a wide gap in r²SCAN of an oxide of Bi is typically within about 10% of the measured edge of absorption."], "on_the_method": {"known_error": "This sort of defect wasn't checked systematically, but donors' levels deeper than 0.1 eV were 0.3 eV from measured ones on average, and anion vacancies' 0.5 eV."}}, "run_times": {"this_property": ["Our DFT code, r²SCAN single point (20 atoms, 36 k-points): 10 s on 4 vCPUs (AMD EPYC).", "Our DFT code, HSE06 single point with band energies (20 atoms, 24 k-points, bands at 3 k-points): 95 s on 16 vCPUs (AMD EPYC).", "Our DFT code, r²SCAN single point with band energies (20 atoms, 64 k-points, bands at 4 k-points): 17 s on 4 vCPUs (AMD EPYC).", "Our DFT code, r²SCAN DFPT Γ-point phonons, permittivity and Born charges with their ground state (20 atoms, 36 k-points, further k-points of its own for the field's response): 74 s on 16 vCPUs (AMD EPYC).", "pydefect, finite-size charge corrections, 57 runs: 2 to 4 s each on 4 vCPUs, summing to 2.2 min.", "Its runs, timed or not, include those on the perfect crystal, and the semilocal search for the defect's structures."]}}